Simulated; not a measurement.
{"step": "Al(CH3)2Cl* → Al(CH3)Cl* + CH3*", "covered_by": "CH3*, 12 in the cell, or 8.8 a nm²", "face": "γ-TiAl(110)", "about": "Part of a network of reactions for the thermal atomic layer deposition of TiAl on itself. The slab was cut from the crystal at rev-vdW-DF2's lattice (a = 2.808, c = 4.064 Å), and is 8.4 Å thick, with its lowest 57% of atoms held and Al outermost. Its indices are those of the usual four-atom cell, whose a is √2 times that one. In rev-vdW-DF2 it had the lowest surface energy, by only 1 to 3%, of 8 endings of 5 low-index faces that aren't polar, each in its smallest cell, at chemical potentials midway between those of the film's equilibria with its two neighbouring solids. In rev-vdW-DF2's tests of this slab with Cl, CO and an adatom, a finer k-mesh than the energies' moved an energy of adsorption by up to 0.02 eV (1.3%), a wider cell (where the site was the same) by 0.02 eV (1.4%), and more held layers by 0.09 eV (6.0%), where the percentages are of those energies' mean size. The film is taken to be this form of the crystal, though it may grow in another, or be amorphous. The clean slab has no moment in rev-vdW-DF2, but r²SCAN+rVV10 has a magnetic state that is 5 meV an atom lower, which isn't used.", "method": "Plane-wave PAW DFT in our DFT code. rev-vdW-DF2 made the structures and vibrations, from starts that learned potentials proposed, and r²SCAN+rVV10, optB88-vdW and RPBE are single points on those structures. optB88-vdW is close kin to rev-vdW-DF2, so their agreement shows little. RPBE has no dispersion, so it binds large fragments too weakly, to the slab and to each other. A star marks what is adsorbed. Energies are electronic, with no zero-point energy unless they say so. PET-MAD ran with D3 dispersion. The slab is Al48Ti36, with its lowest 48 atoms held, in a cell of 1.37 nm² by 25 Å, with a dipole correction. Its k-mesh is 2×2 shifted for structures and 3×3 for energies, which are extrapolated from a Gaussian smearing of 0.2 eV. Each energy had a search for lower electronic states. rev-vdW-DF2's also tested for a magnet, and the other methods have spin only where it found one. In a bond or a structure the slab's atoms are marked (s) and the layer's (l), and z is from the slab's highest atom under the layer alone. Atoms count as bonded within 1.22 times the sum of their covalent radii plus 0.1 Å, and hollows of different stacking aren't told apart. Wavenumbers are with the slab held still, so by the reduced mass the stretch of a bond to one of its atoms is too low, by up to about half where that atom is much the lighter. The layer is held still too, so the stretch of a heavy atom's bond to one of its light atoms can be several times too low. The layer's copies are spectators, and whatever the equation names is added to them. Every structure has that same count, which stay whole on the slab but are arranged anew, and its energy is taken against the layer alone, as its own search arranged it, which needn't be the lowest way. What is added can squeeze the spectators into the rest of a small cell, which can cost more than on a wide face at this coverage. Only a metal atom that is added, bare or in a complex, may bond to spectators, and not if one of its ligands is their like. Any other bond to one counts as another species, and so as another step. Whether such a layer would form, or last at a process's temperature, isn't tested here. Each reactant and product is at its lowest found, in a cell of its own with the whole layer. But Al(CH3)2Cl* was sought by landing the free molecule, so a lower form may lie behind a barrier. A path may pass through such a form, and the values still count from the given one.", "the_layer_alone_in_rev-vdW-DF2": {"copies_by_their_bonds": {"C to 1 Al": 10, "C to 1 Al and 2 Ti; H to 1 Ti (×2)": 2}, "it_rebuilds_the_face": "It moves atoms of the slab by up to about 1.5 Å."}, "search": "The learned potential PET-MAD began 18 scans and 40 guesses with the bonds half made, tried tops in 64 further arrangements of the spectators, and refined the lowest. DFT tried 3 of its lowest paths, and a lower one may exist. Moves between sites, of the spectators too, are taken to be faster than the step.", "known_errors": ["Against 15 barriers of small molecules on Ru, Rh, Ir and NiAl, derived from measurements (three are those of functionals that match molecular beams, one of them RPBE), the mean absolute error was 0.41 eV (46% of the mean size) in rev-vdW-DF2, 0.50 (55%) in r²SCAN+rVV10, 0.35 (39%) in optB88-vdW and 0.16 (18%) in RPBE. On average rev-vdW-DF2 put the 7 from the gas 0.56 eV (77%) too low, the 5 splittings on the surface 0.29 eV (31%) too low and the 3 recombinations 0.28 eV (22%) too high. In rev-vdW-DF2, 29 differences between them of over 0.2 eV (0.87 on average) were 58% off, and 86% had the right sign. So rev-vdW-DF2 missed our pass mark (0.2 eV and 25%, with differences under 50% off and 85% right in sign). RPBE met it. Trends between faces are barely tested. No measured case had a halogen, a precursor or a large ligand, or was on Mo or a silicide.", "In all 26 whole reactions that were checked against tabulated enthalpies (of metal halides, carbonyls and RuO₄), all four methods put the way from the gaseous precursor to the film too far uphill, by a mean 1.6 to 1.9 eV a molecule (47% to 57% of the mean size). Their spread doesn't show this error, and how it's shared among the steps is unknown.", "That check is of clean faces. Among spectators only two values were checked, water's binding among O on Ru and CO's barrier to burning among O on Rh (with 0.44 of a layer, against the measured 0.5), and the mean absolute error was 0.18 eV (20% of the mean size) in rev-vdW-DF2, 0.33 (37%) in r²SCAN+rVV10, 0.18 (21%) in optB88-vdW and 0.27 (30%) in RPBE. These are too few for a pass.", "A lower arrangement may exist. A fragment that is no step's reactant has seldom had such a start.", "Of 161 random states and tops on covered faces, a search twice as long from another seed found one lower by over 0.1 eV for 29 (18%), by 1.12 eV at most, and only a higher one for 25. It found one for 1 of the 2 that had none.", "In 14 random cases with no spin in the narrower cells, VASP's r²SCAN+rVV10 gave the saddles' heights over their two ends within 0.008 eV of this program's on average (1.0% of their mean size), and 0.04 eV at worst."], "outcome": "The top is a saddle that was converged on DFT's forces, with a negative curvature along its mode. DFT relaxations from its two sides gave the structures before and after it. Those could stop at 0.05 eV/Å, so either may be a shelf and no true minimum. It's the highest point of a path of several stages, not all of which DFT followed.", "top_above_the_reactants_eV": {"covered": {"r²SCAN+rVV10": 0.41, "optB88-vdW": 0.53, "RPBE": 0.52}, "clean": {"rev-vdW-DF2": 0.08, "r²SCAN+rVV10": 0.11, "optB88-vdW": 0.08, "RPBE": 0.08}}, "top_above_the_free_molecule_eV": {"covered": {"r²SCAN+rVV10": -0.13, "optB88-vdW": 0.18, "RPBE": 2.01, "signs": "differ"}, "clean": {"rev-vdW-DF2": -1.22, "optB88-vdW": -1.21, "RPBE": -0.42}}, "rise_of_the_top_from_the_clean_face_eV": {"r²SCAN+rVV10": 1.24, "optB88-vdW": 1.39, "RPBE": 2.43, "signs": "agree"}, "rates": {"about": "By transition-state theory, at kT/h over the highest in free energy of the top and the two sides, with no tunnelling, diffusion or count of equivalent paths. Where two fragments meet, a constant is per site, and is to be multiplied by both coverages. The adsorbate's atoms vibrate harmonically on a rigid slab, with imaginary modes and those under 50 cm⁻¹ raised to that, which understates the entropy of what is loosely bound. They leave out the layer's own vibrations and the entropy of its arrangements. The products apart have no energy here, so no rise to them is counted.", "°C": [200, 300, 400], "forward": {"rev-vdW-DF2_zero_point_change_to_the_top_eV": 0.0, "rev-vdW-DF2_prefactor_over_the_top_at_300_°C_per_s": "1.4e+12", "log10_rate_constant_per_s": {"rev-vdW-DF2": [7.0, 7.9, 8.5], "r²SCAN+rVV10": [7.7, 8.5, 9.0], "optB88-vdW": [6.4, 7.4, 8.1], "RPBE": [6.6, 7.6, 8.3], "range": [1.3, 1.1, 0.9], "range_without_RPBE": [1.3, 1.1, 0.9]}}, "from_the_gas": {"about": "Of an ideal gas that is trapped at every collision, and then either leaves or takes this step, on 15 sites a nm². It assumes a free way to where the path begins, which may be a ready hole in the layer, so the real chance may be orders of magnitude lower.", "collisions_per_site_and_s_at_10_Pa": [8400.0, 7600.0, 7000.0], "log10_chance_per_collision_if_the_way_in_is_free": {"rev-vdW-DF2": [-9.1, -8.6, -8.3], "r²SCAN+rVV10": [-6.2, -6.2, -6.2], "optB88-vdW": [-9.5, -9.0, -8.5], "RPBE": [-28.9, -25.0, -22.2], "range": [22.7, 18.8, 16.0], "range_without_RPBE": [3.3, 2.8, 2.3]}}}, "in_rev-vdW-DF2": {"apart": {"Al(CH3)2Cl*": "Al to 4 Al and 1 Ti; Cl to 1 Al"}, "along_the_path": {"before": {"eV_against_the_top_on_the_structures_mesh": -0.15, "parting_Al1–C2_Å": 2.0, "bonded": "Al to 4 Al and 1 Ti; Cl to 1 Al"}, "top": {"eV_against_the_top_on_the_structures_mesh": 0.0, "parting_Al1–C2_Å": 2.61, "bonded": "Al to 4 Al and 1 Ti; C to 1 Al; Cl to 1 Al"}, "after": {"eV_against_the_top_on_the_structures_mesh": -0.07, "parting_Al1–C2_Å": 3.12, "bonded": "Al to 4 Al and 1 Ti; C to 1 Al; Cl to 1 Al"}}, "at_the_top": {"bonds_to_the_slab_Å": {"Al1–Ti(s)": [2.69], "Al1–Al(s)": [2.76, 2.83, 2.93, 3.06], "C2–Al(s)": [2.08], "Cl10–Al(s)": [2.36]}, "own_bonds_Å": {"Al1–C6": 2.0, "Al1–Cl10": 2.59}, "bader_charge_e": -1.25, "bader_charges_e": {"Al1": 1.04, "C2": -0.78, "C6": -0.67, "Cl10": -0.86}, "work_function_eV": {"the_layer_alone": 4.75, "with_it": 4.5}, "wavenumbers_cm-1": "9 85 103 132 145 174 202 218 224 281 307 319 398 554 588 638 653 711 1172 1183 1392 1404 1408 1415 2923 2948 2996 3026 3035 3038", "to_the_nearest_spectators_Å": ["H4–H(l) 2.00", "H5–H(l) 2.47", "H5–H(l) 2.50"], "structure_Å": "Al1 0.00 0.00 0.69; C2 -2.00 1.42 1.58; H3 -2.03 0.48 2.14; H4 -1.29 2.09 2.08; H5 -3.00 1.86 1.73; C6 0.73 -0.15 2.54; H7 1.82 -0.34 2.56; H8 0.54 0.76 3.12; H9 0.24 -0.99 3.06; Cl10 -1.65 -1.84 1.45; Ti(s) 0.14 0.14 -2.00; Al(s) 2.16 -1.20 -0.88; Al(s) -1.96 -1.36 -0.84; Al(s) 2.29 1.56 -0.60; Al(s) -2.03 1.45 -0.50; H(l) -2.38 3.77 2.17; H(l) -4.60 3.65 2.31; H(l) -5.47 1.59 2.01"}}, "notes": ["Al(CH3)2Cl* is bound differently on the clean face (Al to 4 Al and 1 Ti; C to 1 Al; Cl to 1 Al), so the two faces' values are of unlike states.", "In RPBE the reactant lies above the free molecule at this structure, so barriers and rates from that state mean little there."], "doubts": ["The barrier to getting through the layer from the gas has no estimate here, and may be what limits this step.", "Some of these results are doubtful; see the notes after them."], "notes_on_the_results": {"doubts": ["Al(CH3)2Cl*, with the layer, moves an atom of the slab by about 1.67 Å, so it doesn't simply lie on the face as that was cut.", "In rev-vdW-DF2 1 of 6 starts of Al(CH3)2Cl* didn't stay as they were. The lowest of those bonded to a spectator, or changed or pushed off one, 0.52 eV above the given state.", "On a rigid slab the saddle has no imaginary mode, so its lowest one is left out of the rates.", "The top, with the layer, moves an atom of the slab by about 1.8 Å, so it doesn't simply lie on the face as that was cut.", "The layer itself may not last. In rev-vdW-DF2 a structure of it in which one of the slab's atoms left its site lay 0.18 eV lower, and was set aside."]}, "run_times": ["a search for a fragment's layers with the learned potential PET-MAD (172 atoms): 9,040 s on 16 vCPUs (AMD EPYC).", "anneals by molecular dynamics, and relaxations with a learned potential, and not DFT (132 atoms): 129 s on one shared H100.", "relaxations with a learned potential, and not DFT (132 atoms): 3 s on one shared H100.", "rev-vdW-DF2 relaxation of a slab in our DFT code, 5 runs (132 atoms): 113 to 417 s each on 16 vCPUs (AMD EPYC, Intel Xeon).", "rev-vdW-DF2 single point on a slab in our DFT code, with a search for lower electronic states, 3 runs (132 to 142 atoms): 98 to 838 s each on 16 vCPUs (AMD EPYC, Intel Xeon).", "a search for a fragment's poses with the learned potential PET-MAD (94 atoms): 450 s on 16 vCPUs (AMD EPYC).", "a search for a step's saddles with the learned potential PET-MAD, 2 runs (94 to 142 atoms): 1,045 to 2,133 s each on 16 vCPUs (AMD EPYC, Intel Xeon).", "a search for a fragment's poses among spectators with the learned potential PET-MAD (142 atoms): 3,560 s on 16 vCPUs (Intel Xeon).", "rev-vdW-DF2 search for a saddle and its ends in our DFT code, with the learned potential PET-MAD choosing the steps (142 atoms): 2,129 s on 16 vCPUs (AMD EPYC).", "r²SCAN+rVV10 single point on a slab in our DFT code, with a search for lower electronic states, 2 runs (132 to 142 atoms): 136 to 311 s each on 16 vCPUs (AMD EPYC).", "optB88-vdW single point on a slab in our DFT code, with a search for lower electronic states, 2 runs (132 to 142 atoms): 72 to 74 s each on 16 vCPUs (AMD EPYC, Intel Xeon).", "RPBE single point on a slab in our DFT code, with a search for lower electronic states, 2 runs (132 to 142 atoms): 39 to 54 s each on 16 vCPUs (AMD EPYC).", "rev-vdW-DF2 force constants of an adsorbate by finite differences in our DFT code, 2 runs (142 atoms): 449 to 624 s each on 16 vCPUs (AMD EPYC, Intel Xeon)."]}